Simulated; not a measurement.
{"formula": "SrPt3O4", "space_group": "Pm-3n", "property": "Bader charges", "method": {"name": "r²SCAN, with Bader's analysis of the density", "program": "our DFT code", "known_error": "In our tests on over 100 crystals, our DFT code's and VASP's mean charges of an element differed by 0.01 e in the median, and by about 0.3 e at most, in perchlorates, where our DFT code's match a calculation with all the electrons."}, "notes": ["A Bader charge is not an oxidation state: in a salt it's usually smaller, and in an alloy it also counts how the atoms share the space.", "Our own script averages the atoms' charges, and gives any maximum of the density on a bond between two like atoms of a non-metal or metalloid to those atoms.", "Electrons between the atoms, as in an electride, count as an atom's unless the density has a maximum there.", "The values leave out spin–orbit coupling."], "caution": "The crystal's structure or ground state is in some doubt; see the notes after the results.", "structure": {"cell": {"a": 5.872}, "sites": [["Sr", "2a", 0, 0, 0], ["Pt", "6c", 0.25, 0, 0.5], ["O", "8e", 0.25, 0.25, 0.25]], "relaxed_in": "r²SCAN", "starting_structure": "a calculated one from the Materials Project"}, "values": {"mean_charges_e": {"Sr": 1.59, "Pt": 0.81, "O": -1.0}, "mean_basin_volumes_Å3": {"Sr": 13.8, "Pt": 16.3, "O": 9.6}}, "ground_state": {"method": "r²SCAN", "program": "our DFT code", "energy_above_hull_meV_per_atom": 54, "magnetic_order": "none"}, "notes_on_the_results": {"notes": ["The remaining notes are on the crystal's structure and ground state.", "The ground state's bands, in r²SCAN, touch or overlap only slightly, and that functional can close a real gap."]}, "run_times": {"this_property": ["Our DFT code, r²SCAN single point with Bader charges (16 atoms, 500 k-points): 15 s on 4 vCPUs (Intel Xeon)."]}}